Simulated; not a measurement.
{"material": "amorphous Zr₀.₆Ge₀.₄O₂ on Si", "family": "amorphous insulators on silicon, germanium and other cubic channels", "design": {"channel": "Si", "host": "Zr", "guest": "Ge", "share": 0.4, "nitrogen": 0}, "what": "one periodic stack of amorphous Zr₀.₆Ge₀.₄O₂ and Si(001), with two interfaces", "formula": "Zr24Ge16O96Si88", "method": "A stack is periodic, with two abrupt interfaces on Si(001), and has no native oxide, interlayer, hydrogen or fixed charge. The insulator has just enough extra anions to take the electrons of the faces' cut bonds. The insulator was melted and quenched between the faces by the learned potential PET-MAD, with every mass set to 25 u, under restraints that keep the channel whole, its back bonds free of anions, the anions apart and the film unpolarised. Then r²SCAN relaxed it for up to about eight steps at one k-point, with the channel's inner planes held, and lined up the two sides by the potentials at their atoms. The insulator's edges are medians over 6 cells of the glass alone, which PET-MAD quenched and r²SCAN relaxed. They are from PBE0 with 1/ε∞ of exact exchange, in one snapshot of PET-MAD's zero-point and 300 K vibrations. The channel's edges are HSE06's at r²SCAN's lattice, with the valence edge raised as spin–orbit coupling raises r²SCAN's. The code is our DFT code, but for the channel's lattice and spin–orbit shift and the glass's ε∞, which are VASP's.", "check_against_measurements": {"summary": "This method failed its check, against internal photoemission from one group on 12 channels and photoemission from seven groups on silicon. Between channels, a change in the insulator's conduction edge over the channel's valence edge was 0.68 eV off (root mean square), where 0.5 was allowed and predicting no change gives 0.70. A change of insulator was 0.69 eV off for electrons, against 0.64, and 0.87 for holes, against 0.92. Without silica, both were about twice as far off as predicting no change. Against internal photoemission, the conduction edges of insulators other than silica lay 0.5 eV too low on silicon, on average, and 0.5 eV too high on germanium. Barriers for holes were 0.7 eV too high on average, and Al₂O₃'s and HfO₂'s on silicon 0.9 to 2.3 eV too high. Nine of the alloy channels weren't compared, SiGe among them. The channel's gap, which the barrier for electrons subtracts, is unchecked, as are the density, the permittivity and the bonds.", "properties": {}}, "caveats": ["The potential feels no long-range field, and it sets where the ions near the interface end up, and so the interface's dipole. Melting eight pairs again in r²SCAN moved their mean barriers by up to 0.7 eV, and the standard errors leave that out.", "A stack has a gap if r²SCAN gives it over 0.3 eV at its one k-point. The others are averaged in, and the mean is unsound if they are the majority.", "By our own rule, a cell is partly crystallised if its cations' strongest Bragg peak is over half a perfect crystal's. Glassy ones have 0.15 to 0.4 of it, and some lie between.", "The hybrid's gaps of these glasses can miss those of real films by about 2 eV either way. Silica's is 9.9 eV against a measured 8.9 (Afanas'ev and Stesmans, 2000)."], "why_null": "On silicon, melts by this potential put the conduction edges of Al₂O₃, AlN and ZrO₂ 0.9 to 1.7 eV below those from internal photoemission, so such melts' barriers are left null where the cations are mostly Al or mostly Zr.", "against_photoemission": "This very pair wasn't compared. In the check's ZrO₂ on Si, the insulator's conduction edge over the channel's valence edge is 0.57 eV below the median of 3 series of measurements (whose values span 1.0 eV), and the barrier for holes is 0.30 eV above the median of 3 series of measurements (whose values span 0.6 eV). This design may miss by another amount.", "this_stack": {"electron_barrier_ev": null, "hole_barrier_ev": null, "r2scan_gap_at_one_k_point_ev": 0.415}, "mean_of_all_stacks": {"electron_barrier_ev": null, "hole_barrier_ev": null, "percent_with_a_gap": 60.0}, "partly_crystallised": false, "strongest_bragg_peak_of_the_cations": 0.309, "mean_atom_of_the_channel_faces": {"bonds_to_insulator_anions": 2.062, "bonds_to_insulator_cations": 0.0, "bonds_along_the_face": 0.0, "share_with_under_four_bonds": 0.0}, "largest_force_left_ev_angstrom": 0.524, "quench_ps": 13.8, "structure_from_learned_potential": {"lattice_angstrom": [[10.88, 0.0, 0.0], [0.0, 10.88, 0.0], [0.0, 0.0, 32.809]], "sites_fractional": [["Si", 0.9771, 0.9604, 0.4179], ["Si", 0.254, 0.2463, 0.4067], ["Si", 0.0285, 0.5281, 0.417], ["Si", 0.2292, 0.7391, 0.4134], ["Si", 0.5099, 0.0367, 0.4152], ["Si", 0.7311, 0.2351, 0.4192], ["Si", 0.5299, 0.5354, 0.4232], ["Si", 0.7451, 0.7547, 0.4264], ["Si", 0.1197, 0.3781, 0.3723], ["Si", 0.377, 0.1237, 0.3665], ["Si", 0.1186, 0.8718, 0.3705], ["Si", 0.3804, 0.6261, 0.377], ["Si", 0.6268, 0.3837, 0.3781], ["Si", 0.8761, 0.122, 0.3782], ["Si", 0.6233, 0.8768, 0.3795], ["Si", 0.87, 0.6302, 0.3789], ["Si", 0.995, 0.248, 0.3332], ["Si", 0.2469, 0.9959, 0.3302], ["Si", 0.993, 0.7448, 0.3319], ["Si", 0.2538, 0.5017, 0.333], ["Si", 0.5067, 0.2582, 0.3319], ["Si", 0.7489, 0.9993, 0.3347], ["Si", 0.5007, 0.7541, 0.3344], ["Si", 0.753, 0.5019, 0.3344], ["Si", 0.125, 0.125, 0.2902], ["Si", 0.375, 0.375, 0.2902], ["Si", 0.125, 0.625, 0.2902], ["Si", 0.375, 0.875, 0.2902], ["Si", 0.625, 0.125, 0.2902], ["Si", 0.875, 0.375, 0.2902], ["Si", 0.625, 0.625, 0.2902], ["Si", 0.875, 0.875, 0.2902], ["Si", 0.0, 0.0, 0.2487], ["Si", 0.25, 0.25, 0.2487], ["Si", 0.0, 0.5, 0.2487], ["Si", 0.25, 0.75, 0.2487], ["Si", 0.5, 0.0, 0.2487], ["Si", 0.75, 0.25, 0.2487], ["Si", 0.5, 0.5, 0.2487], ["Si", 0.75, 0.75, 0.2487], ["Si", 0.125, 0.375, 0.2073], ["Si", 0.375, 0.125, 0.2073], ["Si", 0.125, 0.875, 0.2073], ["Si", 0.375, 0.625, 0.2073], ["Si", 0.625, 0.375, 0.2073], ["Si", 0.875, 0.125, 0.2073], ["Si", 0.625, 0.875, 0.2073], ["Si", 0.875, 0.625, 0.2073], ["Si", 0.0, 0.25, 0.1658], ["Si", 0.25, 0.0, 0.1658], ["Si", 0.0, 0.75, 0.1658], ["Si", 0.25, 0.5, 0.1658], ["Si", 0.5, 0.25, 0.1658], ["Si", 0.75, 0.0, 0.1658], ["Si", 0.5, 0.75, 0.1658], ["Si", 0.75, 0.5, 0.1658], ["Si", 0.125, 0.125, 0.1244], ["Si", 0.375, 0.375, 0.1244], ["Si", 0.125, 0.625, 0.1244], ["Si", 0.375, 0.875, 0.1244], ["Si", 0.625, 0.125, 0.1244], ["Si", 0.875, 0.375, 0.1244], ["Si", 0.625, 0.625, 0.1244], ["Si", 0.875, 0.875, 0.1244], ["Si", 0.0035, 0.9953, 0.0814], ["Si", 0.2542, 0.2473, 0.085], ["Si", 0.0011, 0.5021, 0.0822], ["Si", 0.2515, 0.7488, 0.0799], ["Si", 0.5038, 0.9956, 0.0821], ["Si", 0.7512, 0.2498, 0.0832], ["Si", 0.501, 0.4996, 0.083], ["Si", 0.7542, 0.7503, 0.0821], ["Si", 0.139, 0.3805, 0.0451], ["Si", 0.3762, 0.1219, 0.0432], ["Si", 0.1299, 0.8732, 0.0359], ["Si", 0.379, 0.6202, 0.0391], ["Si", 0.6342, 0.3806, 0.0425], ["Si", 0.8749, 0.1258, 0.0421], ["Si", 0.6375, 0.882, 0.0394], ["Si", 0.877, 0.6242, 0.0393], ["Si", 0.0246, 0.2407, 0.0088], ["Si", 0.2305, 0.035, 0.9972], ["Si", 0.9752, 0.7693, 0.9962], ["Si", 0.2815, 0.4652, 0.9969], ["Si", 0.4926, 0.2634, 0.0065], ["Si", 0.7791, 0.9941, 0.9926], ["Si", 0.5337, 0.7276, 0.0036], ["Si", 0.7372, 0.5169, 0.9957], ["O", 0.8777, 0.8828, 0.992], ["O", 0.0804, 0.9752, 0.6002], ["O", 0.699, 0.0565, 0.6206], ["O", 0.2158, 0.428, 0.591], ["Zr", 0.877, 0.0625, 0.8854], ["O", 0.8509, 0.5403, 0.6455], ["Zr", 0.9626, 0.6738, 0.6656], ["O", 0.7912, 0.4603, 0.9545], ["O", 0.4032, 0.639, 0.8109], ["O", 0.226, 0.4831, 0.9522], ["Ge", 0.4668, 0.3083, 0.7713], ["O", 0.27, 0.6736, 0.5631], ["O", 0.5131, 0.4015, 0.8125], ["O", 0.8739, 0.8449, 0.6609], ["Zr", 0.6353, 0.0437, 0.7873], ["Zr", 0.5194, 0.0995, 0.5151], ["Zr", 0.8955, 0.9831, 0.6031], ["O", 0.3593, 0.889, 0.6089], ["Zr", 0.612, 0.1523, 0.9132], ["O", 0.7685, 0.8599, 0.5795], ["O", 0.5578, 0.197, 0.9684], ["O", 0.0755, 0.469, 0.8933], ["Ge", 0.3721, 0.725, 0.6005], ["O", 0.635, 0.236, 0.5406], ["O", 0.9287, 0.063, 0.8273], ["Ge", 0.6825, 0.2768, 0.7108], ["O", 0.9165, 0.1137, 0.7441], ["Ge", 0.319, 0.7184, 0.694], ["O", 0.518, 0.9941, 0.9034], ["O", 0.9878, 0.2945, 0.5215], ["O", 0.1449, 0.0132, 0.7108], ["O", 0.5281, 0.7254, 0.594], ["Ge", 0.2428, 0.4219, 0.9006], ["O", 0.072, 0.6428, 0.6194], ["O", 0.9675, 0.6667, 0.8637], ["O", 0.2562, 0.2618, 0.9054], ["O", 0.4164, 0.2511, 0.5045], ["O", 0.1465, 0.7593, 0.6986], ["O", 0.7356, 0.2128, 0.8003], ["O", 0.9942, 0.8633, 0.763], ["O", 0.0476, 0.9773, 0.4616], ["Zr", 0.8176, 0.2164, 0.5208], ["Zr", 0.6918, 0.3644, 0.8449], ["O", 0.8269, 0.352, 0.7165], ["O", 0.8689, 0.6628, 0.7289], ["Zr", 0.7786, 0.6452, 0.8512], ["O", 0.4868, 0.0859, 0.5809], ["O", 0.3503, 0.3465, 0.4256], ["O", 0.2183, 0.4424, 0.8395], ["O", 0.5623, 0.3591, 0.7318], ["Ge", 0.4584, 0.5298, 0.8444], ["O", 0.2751, 0.0198, 0.9501], ["Ge", 0.0663, 0.4239, 0.505], ["O", 0.7009, 0.0675, 0.4947], ["O", 0.0083, 0.1963, 0.8963], ["O", 0.2064, 0.1585, 0.4432], ["O", 0.7648, 0.0436, 0.945], ["Zr", 0.7469, 0.9052, 0.518], ["Zr", 0.1627, 0.3239, 0.7949], ["O", 0.8274, 0.4639, 0.8721], ["O", 0.5946, 0.8868, 0.6624], ["O", 0.8651, 0.8662, 0.4229], ["O", 0.0297, 0.3048, 0.6563], ["O", 0.7088, 0.7904, 0.8822], ["Zr", 0.2509, 0.0278, 0.5882], ["Ge", 0.0922, 0.564, 0.8443], ["Ge", 0.1267, 0.3962, 0.6888], ["Ge", 0.8484, 0.7974, 0.7585], ["O", 0.276, 0.0245, 0.5283], ["O", 0.1023, 0.2949, 0.7307], ["O", 0.4381, 0.0201, 0.4595], ["Ge", 0.153, 0.5728, 0.5794], ["O", 0.8033, 0.2943, 0.5881], ["O", 0.7745, 0.5011, 0.7976], ["O", 0.2698, 0.8246, 0.4516], ["O", 0.6096, 0.1456, 0.4253], ["O", 0.3904, 0.3633, 0.9921], ["Ge", 0.1347, 0.8741, 0.7375], ["O", 0.8756, 0.0514, 0.5464], ["O", 0.4656, 0.3334, 0.6136], ["O", 0.181, 0.1755, 0.8276], ["O", 0.0515, 0.5298, 0.7932], ["O", 0.4955, 0.1542, 0.784], ["O", 0.5267, 0.9107, 0.8143], ["Ge", 0.8952, 0.1756, 0.7921], ["Zr", 0.9019, 0.4855, 0.7575], ["Zr", 0.6101, 0.2232, 0.6008], ["O", 0.2494, 0.859, 0.774], ["O", 0.0249, 0.9602, 0.9007], ["O", 0.5707, 0.9166, 0.5348], ["Zr", 0.5745, 0.9085, 0.5993], ["O", 0.6823, 0.2956, 0.6576], ["Zr", 0.9169, 0.3662, 0.916], ["O", 0.7857, 0.276, 0.4631], ["O", 0.4737, 0.8064, 0.9679], ["O", 0.1896, 0.6962, 0.8513], ["O", 0.7387, 0.9122, 0.7447], ["Zr", 0.1739, 0.1109, 0.8844], ["O", 0.1192, 0.1338, 0.9935], ["O", 0.4778, 0.4942, 0.4691], ["O", 0.4574, 0.786, 0.8755], ["O", 0.6668, 0.1193, 0.7215], ["O", 0.895, 0.089, 0.6586], ["O", 0.6361, 0.6365, 0.4294], ["O", 0.2772, 0.3923, 0.6721], ["O", 0.9646, 0.3178, 0.7973], ["O", 0.3839, 0.5005, 0.8908], ["Zr", 0.8536, 0.3638, 0.6405], ["O", 0.2546, 0.9317, 0.8704], ["Zr", 0.0257, 0.1418, 0.698], ["O", 0.0453, 0.5415, 0.5417], ["Ge", 0.3671, 0.3776, 0.4777], ["O", 0.2319, 0.7588, 0.9337], ["O", 0.1331, 0.6318, 0.4285], ["O", 0.7836, 0.236, 0.8924], ["Zr", 0.0872, 0.7846, 0.9004], ["O", 0.6319, 0.6234, 0.9877], ["O", 0.9891, 0.469, 0.4605], ["O", 0.3189, 0.6519, 0.645], ["O", 0.5603, 0.2843, 0.8783], ["O", 0.254, 0.1843, 0.6189], ["Ge", 0.5909, 0.8902, 0.8659], ["Zr", 0.3324, 0.8041, 0.8254], ["O", 0.3161, 0.3371, 0.7624], ["Zr", 0.7352, 0.9707, 0.6818], ["O", 0.7911, 0.7586, 0.8051], ["Ge", 0.3091, 0.3359, 0.6215], ["O", 0.0435, 0.5246, 0.7032], ["O", 0.227, 0.427, 0.4982], ["O", 0.9975, 0.722, 0.9506], ["O", 0.6135, 0.5454, 0.86], ["Zr", 0.2327, 0.9963, 0.4704], ["O", 0.7443, 0.776, 0.4768], ["Zr", 0.3682, 0.8704, 0.9237], ["O", 0.9737, 0.3132, 0.9704], ["O", 0.6949, 0.027, 0.8539]]}, "structure_after_r2scan": {"lattice_angstrom": [[10.88, 0.0, 0.0], [0.0, 10.88, 0.0], [0.0, 0.0, 32.809]], "sites_fractional": [["Si", 0.9764, 0.958, 0.4161], ["Si", 0.2524, 0.2444, 0.406], ["Si", 0.0269, 0.5275, 0.4162], ["Si", 0.2277, 0.7393, 0.4124], ["Si", 0.5063, 0.036, 0.4145], ["Si", 0.7289, 0.2336, 0.419], ["Si", 0.5275, 0.5362, 0.4221], ["Si", 0.7431, 0.7553, 0.424], ["Si", 0.1179, 0.3772, 0.3722], ["Si", 0.3755, 0.1235, 0.3654], ["Si", 0.1194, 0.872, 0.369], ["Si", 0.3785, 0.6263, 0.3761], ["Si", 0.6252, 0.3833, 0.3777], ["Si", 0.8752, 0.1226, 0.3778], ["Si", 0.6192, 0.8779, 0.3778], ["Si", 0.8702, 0.6271, 0.3772], ["Si", 0.9945, 0.2473, 0.333], ["Si", 0.2468, 0.9956, 0.3296], ["Si", 0.9927, 0.744, 0.3317], ["Si", 0.2524, 0.5007, 0.3332], ["Si", 0.5066, 0.258, 0.3319], ["Si", 0.7484, 0.9995, 0.3347], ["Si", 0.4997, 0.7527, 0.3338], ["Si", 0.7511, 0.5004, 0.334], ["Si", 0.125, 0.125, 0.2902], ["Si", 0.375, 0.375, 0.2902], ["Si", 0.125, 0.625, 0.2902], ["Si", 0.375, 0.875, 0.2902], ["Si", 0.625, 0.125, 0.2902], ["Si", 0.875, 0.375, 0.2902], ["Si", 0.625, 0.625, 0.2902], ["Si", 0.875, 0.875, 0.2902], ["Si", 0.0, 0.0, 0.2487], ["Si", 0.25, 0.25, 0.2487], ["Si", 0.0, 0.5, 0.2487], ["Si", 0.25, 0.75, 0.2487], ["Si", 0.5, 0.0, 0.2487], ["Si", 0.75, 0.25, 0.2487], ["Si", 0.5, 0.5, 0.2487], ["Si", 0.75, 0.75, 0.2487], ["Si", 0.125, 0.375, 0.2073], ["Si", 0.375, 0.125, 0.2073], ["Si", 0.125, 0.875, 0.2073], ["Si", 0.375, 0.625, 0.2073], ["Si", 0.625, 0.375, 0.2073], ["Si", 0.875, 0.125, 0.2073], ["Si", 0.625, 0.875, 0.2073], ["Si", 0.875, 0.625, 0.2073], ["Si", 0.0, 0.25, 0.1658], ["Si", 0.25, 0.0, 0.1658], ["Si", 0.0, 0.75, 0.1658], ["Si", 0.25, 0.5, 0.1658], ["Si", 0.5, 0.25, 0.1658], ["Si", 0.75, 0.0, 0.1658], ["Si", 0.5, 0.75, 0.1658], ["Si", 0.75, 0.5, 0.1658], ["Si", 0.125, 0.125, 0.1244], ["Si", 0.375, 0.375, 0.1244], ["Si", 0.125, 0.625, 0.1244], ["Si", 0.375, 0.875, 0.1244], ["Si", 0.625, 0.125, 0.1244], ["Si", 0.875, 0.375, 0.1244], ["Si", 0.625, 0.625, 0.1244], ["Si", 0.875, 0.875, 0.1244], ["Si", 0.0017, 0.9971, 0.0812], ["Si", 0.2542, 0.2463, 0.0852], ["Si", 0.0002, 0.502, 0.0825], ["Si", 0.2509, 0.7499, 0.0804], ["Si", 0.5027, 0.9962, 0.0817], ["Si", 0.7506, 0.2501, 0.0828], ["Si", 0.5012, 0.499, 0.0832], ["Si", 0.7536, 0.7504, 0.0821], ["Si", 0.1362, 0.3775, 0.0458], ["Si", 0.3734, 0.1216, 0.0421], ["Si", 0.1277, 0.8741, 0.0362], ["Si", 0.3791, 0.622, 0.0399], ["Si", 0.6316, 0.3792, 0.0416], ["Si", 0.8734, 0.1267, 0.0408], ["Si", 0.6358, 0.8808, 0.0389], ["Si", 0.8746, 0.6224, 0.039], ["Si", 0.0246, 0.24, 0.0078], ["Si", 0.2253, 0.0347, 0.9971], ["Si", 0.9732, 0.7696, 0.9978], ["Si", 0.2796, 0.4668, 0.0008], ["Si", 0.4863, 0.2663, 0.0063], ["Si", 0.7773, 0.991, 0.9931], ["Si", 0.534, 0.7254, 0.0036], ["Si", 0.7337, 0.5161, 0.9956], ["O", 0.8779, 0.8825, 0.9883], ["O", 0.0727, 0.9706, 0.5969], ["O", 0.6897, 0.0494, 0.6195], ["O", 0.2081, 0.4153, 0.5879], ["Zr", 0.8715, 0.0602, 0.8862], ["O", 0.8426, 0.5337, 0.6455], ["Zr", 0.9517, 0.6658, 0.6667], ["O", 0.7853, 0.4589, 0.9533], ["O", 0.3942, 0.635, 0.8107], ["O", 0.2165, 0.491, 0.9565], ["Ge", 0.4612, 0.2981, 0.7715], ["O", 0.2656, 0.6655, 0.5683], ["O", 0.4997, 0.3947, 0.8124], ["O", 0.8675, 0.8369, 0.6586], ["Zr", 0.6323, 0.0345, 0.7885], ["Zr", 0.5072, 0.0965, 0.5159], ["Zr", 0.888, 0.976, 0.6026], ["O", 0.3525, 0.8851, 0.609], ["Zr", 0.6046, 0.1457, 0.9143], ["O", 0.7608, 0.8551, 0.5783], ["O", 0.5483, 0.1988, 0.9672], ["O", 0.0758, 0.4613, 0.8911], ["Ge", 0.3661, 0.7207, 0.6056], ["O", 0.6238, 0.2311, 0.5417], ["O", 0.924, 0.0683, 0.8274], ["Ge", 0.6739, 0.268, 0.7109], ["O", 0.9092, 0.107, 0.7439], ["Ge", 0.2856, 0.6546, 0.7035], ["O", 0.5115, 0.9879, 0.9021], ["O", 0.9775, 0.2961, 0.5205], ["O", 0.134, 0.9938, 0.7083], ["O", 0.5204, 0.7208, 0.5949], ["Ge", 0.2306, 0.4187, 0.9091], ["O", 0.0682, 0.6267, 0.6222], ["O", 0.9556, 0.6616, 0.8696], ["O", 0.2464, 0.2604, 0.9096], ["O", 0.4116, 0.2512, 0.503], ["O", 0.1307, 0.7416, 0.6999], ["O", 0.7296, 0.2106, 0.7992], ["O", 0.9857, 0.8556, 0.7637], ["O", 0.0442, 0.9724, 0.4601], ["Zr", 0.8073, 0.2149, 0.5219], ["Zr", 0.6798, 0.3571, 0.8453], ["O", 0.8174, 0.3439, 0.7148], ["O", 0.8539, 0.6589, 0.7266], ["Zr", 0.7721, 0.6366, 0.8521], ["O", 0.4746, 0.0806, 0.5818], ["O", 0.3512, 0.3423, 0.4245], ["O", 0.1837, 0.4489, 0.8229], ["O", 0.5538, 0.3503, 0.7315], ["Ge", 0.4479, 0.5241, 0.8436], ["O", 0.2679, 0.0133, 0.949], ["Ge", 0.0592, 0.4238, 0.5043], ["O", 0.6882, 0.0664, 0.4941], ["O", 0.0011, 0.1924, 0.8969], ["O", 0.2019, 0.1544, 0.4415], ["O", 0.7578, 0.0409, 0.9449], ["Zr", 0.7379, 0.9048, 0.5174], ["Zr", 0.1624, 0.2959, 0.7941], ["O", 0.8218, 0.4554, 0.8696], ["O", 0.5885, 0.8807, 0.662], ["O", 0.8652, 0.861, 0.417], ["O", 0.0178, 0.2938, 0.6562], ["O", 0.6994, 0.7809, 0.8815], ["Zr", 0.2459, 0.0232, 0.588], ["Ge", 0.076, 0.5613, 0.8427], ["Ge", 0.1138, 0.3819, 0.6897], ["Ge", 0.841, 0.788, 0.7592], ["O", 0.2776, 0.0244, 0.528], ["O", 0.1051, 0.27, 0.7287], ["O", 0.4342, 0.0208, 0.4585], ["Ge", 0.1464, 0.5632, 0.5808], ["O", 0.7941, 0.2884, 0.5885], ["O", 0.7465, 0.482, 0.7962], ["O", 0.2687, 0.8245, 0.4505], ["O", 0.6096, 0.1416, 0.4221], ["O", 0.3871, 0.3673, 0.9896], ["Ge", 0.1256, 0.8599, 0.7377], ["O", 0.8649, 0.0484, 0.5457], ["O", 0.454, 0.3267, 0.6137], ["O", 0.1839, 0.1611, 0.8322], ["O", 0.9921, 0.5676, 0.7966], ["O", 0.4933, 0.1457, 0.7846], ["O", 0.5235, 0.9039, 0.8135], ["Ge", 0.8881, 0.1766, 0.7913], ["Zr", 0.8811, 0.4844, 0.7588], ["Zr", 0.5993, 0.2161, 0.6017], ["O", 0.2465, 0.8458, 0.7715], ["O", 0.0181, 0.9565, 0.901], ["O", 0.5619, 0.9134, 0.5345], ["Zr", 0.5661, 0.9022, 0.5989], ["O", 0.6706, 0.2879, 0.6574], ["Zr", 0.9075, 0.3634, 0.9167], ["O", 0.7776, 0.2737, 0.4635], ["O", 0.4726, 0.8014, 0.9668], ["O", 0.1734, 0.6937, 0.8493], ["O", 0.7343, 0.9033, 0.7442], ["Zr", 0.1685, 0.1034, 0.8899], ["O", 0.1159, 0.1342, 0.989], ["O", 0.4731, 0.4961, 0.4675], ["O", 0.4488, 0.7801, 0.8743], ["O", 0.6598, 0.1103, 0.7203], ["O", 0.8858, 0.0792, 0.6575], ["O", 0.6344, 0.6377, 0.4274], ["O", 0.2613, 0.396, 0.6702], ["O", 0.965, 0.3177, 0.7926], ["O", 0.3557, 0.4917, 0.8857], ["Zr", 0.8429, 0.3569, 0.6416], ["O", 0.2468, 0.9247, 0.8706], ["Zr", 0.0182, 0.1266, 0.6975], ["O", 0.0439, 0.5435, 0.5405], ["Ge", 0.3631, 0.3782, 0.4765], ["O", 0.2322, 0.7455, 0.9305], ["O", 0.1297, 0.6331, 0.4264], ["O", 0.7743, 0.2328, 0.8927], ["Zr", 0.0794, 0.7784, 0.902], ["O", 0.6302, 0.6226, 0.9853], ["O", 0.9829, 0.4724, 0.4597], ["O", 0.3291, 0.6564, 0.6524], ["O", 0.5489, 0.2708, 0.8768], ["O", 0.2427, 0.1776, 0.6202], ["Ge", 0.5835, 0.883, 0.8656], ["Zr", 0.3184, 0.7976, 0.8264], ["O", 0.3113, 0.3163, 0.7596], ["Zr", 0.7285, 0.9627, 0.682], ["O", 0.779, 0.7462, 0.8046], ["Ge", 0.2979, 0.329, 0.6216], ["O", 0.0326, 0.509, 0.7058], ["O", 0.2188, 0.424, 0.4945], ["O", 0.9998, 0.717, 0.9527], ["O", 0.6011, 0.5364, 0.8614], ["Zr", 0.2288, 0.9947, 0.4701], ["O", 0.7445, 0.7817, 0.4738], ["Zr", 0.364, 0.8627, 0.9244], ["O", 0.9747, 0.3167, 0.9695], ["O", 0.692, 0.0177, 0.8529]]}, "definitions": "The barrier for holes is the channel's valence edge less the insulator's, and that for electrons is the insulator's conduction edge less the channel's. By our own rule, the glass's valence edge passes over one filled level for every 20 anions, which in oxides usually puts it 0.2 to 0.7 eV under the highest, and with nitrogen can put it further. Its conduction edge passes over up to as many empty levels that are spread over fewer than ten atoms.", "run_times": ["r²SCAN and HSE06 on the channel's crystal in our DFT code (8 atoms): 26 s on 16 vCPUs (Intel Xeon).", "melt, quench and vibrations of the glass with PET-MAD, 6 runs (105 atoms): 1,960 to 2,184 s each on 4 vCPUs (AMD EPYC).", "r²SCAN relaxation of the glass in our DFT code, 6 runs (105 atoms): 187 to 581 s each on 16 vCPUs (AMD EPYC, Intel Xeon).", "levels of the glass in our DFT code, once with HSE06 and twice with dielectric-dependent PBE0, 6 runs (105 atoms): 316 to 490 s each on 16 vCPUs (AMD EPYC).", "melt and quench of the insulator on the channel with PET-MAD, 10 runs (224 atoms): 482 to 1,218 s each on 16 vCPUs (AMD EPYC, Intel Xeon).", "r²SCAN relaxation of the stack in our DFT code, 10 runs (224 atoms): 126 to 474 s each on 16 vCPUs (AMD EPYC, Intel Xeon)."]}